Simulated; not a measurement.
{"formula": "Ag2CdSnSe4", "space_group": "I-42m", "property": "orbital make-up of the electronic states", "method": {"name": "r²SCAN+rVV10, with Löwdin's projections of the states", "program": "our DFT code", "known_error": "In our tests on 61 crystals, our DFT code and VASP agreed within 0.05 eV on a centre and 1 point on a share nine times in ten, but another choice of orbitals often changes a share by 10 to 60% of itself, and typically moves a centre by 0.1 eV, or by 0.3 for an early metal's d and 0.7 for a metal's p."}, "notes": ["Our DFT code projects the states on free atoms' orbitals, made orthogonal by Löwdin's method, and our own script averages over energy, so counts and shares are approximate.", "A shell's centre is the mean energy of the middle 80% of its filled states, over all its element's atoms, and its marks are the means around their 10% and 90% points. Its count includes its share of the bonds, so a formally empty shell has one too.", "In our tests against measurement (in arXiv:1505.05245 and arXiv:2007.11150), r²SCAN put the d states of Zn and Cd 1.6 to 3.2 eV too high.", "Energies are from the valence-band top, and states are counted down to −12 eV, or −17 for Cd 4d, Sn 5s, Sn 5p and Se 4p. A shell may have gaps between its marks, so its centre is a mean and needn't be a level. Weight in a distant band can pull a mark far out, and the centre too.", "The shares of the highest filled and the lowest empty state are means over any states that are degenerate with them. Those within 0.3 eV can differ, since a flatter band nearby can outweigh that state.", "These states are calculated without spin–orbit coupling, which would split Se 4p and Sn 5p, and could mix or swap the make-up of the band edges.", "The remaining notes are on the crystal's structure and ground state.", "The ground state's two gaps alone don't show whether spin–orbit coupling has inverted the bands.", "r²SCAN+rVV10 puts Cu's and Ag's filled d levels too high, so such a compound's gap is typically 0.6 to 1.1 eV too narrow, and can close."], "caution": "Some of these results are doubtful; see the notes after them.", "values": {"filled_shells": {"Ag 4d": {"electrons_per_atom": 9.8, "centre_eV": -3.37, "lower_mark_eV": -4.4, "upper_mark_eV": -1.5}, "Cd 4d": {"electrons_per_atom": 10.0, "centre_eV": -8.57, "lower_mark_eV": -8.7, "upper_mark_eV": -8.4}, "Sn 5s": {"electrons_per_atom": 1.3, "centre_eV": -8.44, "lower_mark_eV": -13.8, "upper_mark_eV": -5.7}, "Sn 5p": {"electrons_per_atom": 2.0, "centre_eV": null, "lower_mark_eV": null, "upper_mark_eV": -2.0}, "Se 4p": {"electrons_per_atom": 4.8, "centre_eV": -2.9, "lower_mark_eV": -5.3, "upper_mark_eV": -0.7}}, "shares_within_0.3_eV_of_the_valence_band_top_percent": {"Se 4p": 72, "Ag 4d": 24, "Cd 4d": 1, "Sn 5p": 1, "the rest": 2}, "shares_within_0.3_eV_of_the_conduction_band_bottom_percent": {"Se 4p": 30, "Sn 5s": 15, "Ag 4d": 4, "the rest": 50}, "shares_of_the_highest_filled_state_percent": {"Se 4p": 74, "Ag 4d": 24, "Cd 4d": 1, "the rest": 1}, "shares_of_the_lowest_empty_state_percent": {"Se 4p": 18, "Sn 5s": 17, "Ag 4d": 2, "the rest": 63}}, "structure": {"cell": {"a": 5.971, "c": 12.358}, "sites": [["Ag", "4d", 0, 0.5, 0.25], ["Cd", "2a", 0, 0, 0], ["Sn", "2b", 0, 0, 0.5], ["Se", "8i", 0.2422, 0.2422, 0.376]], "relaxed_in": "r²SCAN+rVV10", "starting_structure": "a calculated one from the Open Quantum Materials Database"}, "ground_state": {"method": "r²SCAN+rVV10", "program": "our DFT code", "energy_above_hull_meV_per_atom": 14, "magnetic_order": "none"}, "notes_on_the_results": {"notes": ["Part of Sn 5p lies far down, among the s bands, which pull its lower mark down to −13.2 eV, and can pull its centre too, which comes out at −5.51 eV, so neither is given as a value.", "At the conduction-band bottom the band is so light that few k-points lie near it, so the shares within 0.3 eV of it may be off by 10 points.", "The rest of the states lies in shells that aren't named, such as most elements' outer s, or in no orbital, as between the atoms. At the conduction-band bottom it is so large that the named shells are a poor description. Most metals' empty p shells aren't projected on, so their neighbours' counts and shares take in part of that weight.", "The remaining notes are on the crystal's structure and ground state.", "Learned potentials relaxed some other structures of this formula and put them higher, and DFT didn't calculate them, so one may still be lower."]}, "run_times": {"this_property": ["Our DFT code, r²SCAN+rVV10 single point with density of states (8 atoms, 6×6×6 k-mesh, 11×11×11 k-mesh for the density of states): 23 s on 16 vCPUs (AMD EPYC)."]}}